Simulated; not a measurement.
{"formula": "Ho2SiI2", "space_group": "R-3m", "property": "refractive index and optical absorption", "method": {"name": "r²SCAN+rVV10 by independent particles, moved to HSE06's gap, without excitons, local fields, phonons or spin–orbit coupling", "program": "our DFT code", "known_error": "In our test on PbTe, whose gap spin–orbit coupling nearly closes, this method falsely made it a solar cell of 28% efficiency."}, "notes": ["Local fields would lower the index and the absorption most for light polarised perpendicular to its layers. In our tests on four layered semiconductors, that index less the one within the layers was 0.2 to 0.6 too high, so a large birefringence may be half the real one, and a small one many times too small or of the wrong sign. If p, d or f levels of I form a band edge, spin–orbit coupling mixes them, which can shrink the spread between polarisations. The 4f electrons of Ho are held in the core, so every transition from or to them is missing, and the real crystal can absorb light below these onsets.", "Coordinates of k are in the reciprocal axes of the conventional cell.", "The remaining notes are on the crystal's structure and ground state.", "Ho is calculated as trivalent, with its 4f electrons held in the core, so their moment and levels are left out. Its PAW file is pslibrary's, regenerated with an added f projector that was set by agreement with VASP.", "The ground state's values with spin–orbit coupling are our DFT code's without it, plus the changes that VASP finds in r²SCAN, since our DFT code can't add it with our PAW files that hold 4f electrons in the core."], "caution": "Some of these results are doubtful; see the notes after them.", "structure": {"cell": {"a": 4.169, "c": 31.494}, "sites": [["Ho", "6c", 0, 0, 0.3821], ["Si", "3a", 0, 0, 0], ["I", "6c", 0, 0, 0.2213]], "relaxed_in": "r²SCAN+rVV10", "starting_structure": "a calculated one from the Alexandria database"}, "values": {"refractive_index_at_long_wavelengths": 3.54, "electronic_permittivity": 12.8, "refractive_index_at_589_nm": 2.32, "refractive_index_at_589_nm_by_polarisation": {"across c": 1.84, "along c": 3.29}, "birefringence_at_long_wavelengths": 1.097, "birefringence_at_589_nm": 1.452, "abbe_number": null, "onset_of_direct_absorption_at_1_per_μm_eV": 0.83, "onset_above_band_gap_eV": 0.45, "onset_of_direct_absorption_at_10_per_μm_eV": 0.86, "direct_absorption_at_589_nm_per_μm": 32, "efficiency_of_an_ideal_solar_cell_0.5_μm_thick_by_direct_absorption_percent": 6.4}, "ground_state": {"method": "r²SCAN+rVV10", "program": "our DFT code", "energy_above_hull_meV_per_atom": 0, "magnetic_order_without_4f_moments": "none"}, "notes_on_the_results": {"notes": ["Spin–orbit coupling takes much of r²SCAN+rVV10's gap, so this spectrum, which lacks it, may be far from the real one.", "Every transition is moved up by 0.25 eV, which makes the least direct gap 0.83 eV, as in HSE06. The band gap in HSE06 is 0.37 eV, and without phonons nothing is absorbed between the two.", "The transition across r²SCAN+rVV10's least direct gap, at the zone-boundary point k = (0.5, 0, 0.5), is allowed: its Kane energy 2|p|²/m is 1.55 eV, as a mean over polarisations (2.3 across c and 0.00 along c).", "Some polarisation reaches 1 per μm at 0.83 eV, and at 1.40 eV all of them do, a spread of 0.58 eV. By axis, it is first reached at 0.83 eV across c and 1.40 eV along c.", "Up to 8 eV, the mean ε₂, smoothed by 0.1 eV, has peaks of 15 at 1.0 eV, 7.5 at 4.6 eV and 9.5 at 6.2 eV.", "Light of 589 nm lies above the direct gap, so the index there is the real part of a complex one, which we haven't tested and which can change fast with the wavelength. The mean index doesn't rise from 656 nm to 486, where it is 2.83 and 2.07, so it has no Abbe number.", "The mean indices, the absorption, its onsets and the efficiency are from n and k averaged over the three principal polarisations, whose permittivities are the eigenvalues of the complex tensor. The electronic permittivity is the mean of those eigenvalues in the static limit, and so needn't be the mean index squared. At 589 nm the three polarisations have indices of 1.84, 1.84 and 3.29, and coefficients 4πk/λ of 43, 43 and 12 per μm. Where the polarisations differ much, a real film or powder can be far from their mean, depending on its grains' size and orientation. Strong transitions at lower photon energies push at least one polarisation's ε₁ near or below zero there. Local fields and those transitions' lifetimes would move and weaken that resonance, so the values at this wavelength are only rough.", "Sunlight (AM1.5G) offers 67.2 mA/cm² above the band gap of 0.37 eV, of which a film 500 nm thick on a mirror, with no reflection at its front, absorbs 53.0 by direct transitions. With only the radiative loss of a perfect absorber with that gap, a film's efficiency would be 6.4%.", "Spin–orbit coupling, which is left out, may take much of so narrow a gap or invert it, which would make this spectrum's edge false.", "The onsets share the error of HSE06's gap. We have no test on a narrow gap among heavy atoms with 4f electrons in the core, and in our tests on 56 compounds of Tl, Pb or Bi, HSE06 without spin–orbit coupling missed the measured gap by 0.5 eV on average, and was usually too wide.", "The remaining notes are on the crystal's structure and ground state.", "In r²SCAN+rVV10, a gap as narrow as this crystal's is often half the real one, or less."]}, "run_times": {"this_property": ["Our DFT code, HSE06 single point with band energies, 2 runs (5 atoms, 100 k-points): 44 s (bands at 2 k-points) and 95 s (bands at 6 k-points) on 16 vCPUs (AMD EPYC).", "Our DFT code, r²SCAN+rVV10 single point with independent-particle optics (5 atoms, 338 k-points, 169-point k-mesh for the optics, 69 bands, k·p interpolation between the k-points): 56 s on 4 vCPUs (Intel Xeon).", "Our DFT code, r²SCAN+rVV10 single point with independent-particle optics (5 atoms, 338 k-points, 1 k-point for the optics, 19 empty bands): 48 s on 4 vCPUs (Intel Xeon).", "Together these used 44 vCPU-minutes."]}}